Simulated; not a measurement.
{"formula": "Na2NiTeO6", "space_group": "P-31c", "property": "effective masses", "method": {"name": "r²SCAN+U without spin–orbit coupling or phonons, as the bare bands' conductivity masses, averaged over each edge's carriers at 300 K", "program": "The DFT code and BoltzTraP2 26.3.1"}, "notes": ["A carrier's mass is the harmonic mean over directions.", "The distance to the next band is the least at one k-point, among the states within 0.1 eV of the edge.", "Coordinates of k are in the reciprocal axes of the conventional cell.", "The remaining notes are on the crystal's structure and ground state.", "In a compound of low-spin Fe, Co or Ni without moments, the gap in r²SCAN+U can be too wide as well as too narrow."], "caution": "Some of these results are doubtful; see the notes after them.", "structure": {"cell": {"a": 5.051, "c": 10.466}, "sites": [["Na", "4f", "1/3", "2/3", 0.5324], ["Ni", "2c", "1/3", "2/3", 0.25], ["Te", "2a", 0, 0, 0.25], ["O", "12i", 0.051, 0.3422, 0.1479]], "relaxed_in": "r²SCAN+U (U = 2.4 eV on Ni)", "starting_structure": "a calculated one from the Open Quantum Materials Database"}, "values": {"electron_mass_mₑ": 3.3, "electron_masses_by_direction_mₑ": {"in the ab plane": 3.2, "along c": 3.6}, "electron_density_of_states_mass_mₑ": 4.9, "effective_density_of_conduction_states_at_300_K_per_cm3": 2.7e+20, "conduction_bottom_at": "near k = (0.66, −0.33, 0.24)", "distance_to_the_next_conduction_band_eV": 0.01, "hole_mass_mₑ": 9.3, "hole_masses_by_direction_mₑ": {"in the ab plane": 8.7, "along c": 11}, "hole_density_of_states_mass_mₑ": 13, "effective_density_of_valence_states_at_300_K_per_cm3": 1.1e+21, "valence_top_at": "near k = (0.66, −0.33, 0.24)", "distance_to_the_next_valence_band_eV": 0.0}, "ground_state": {"method": "r²SCAN+U", "program": "dft", "energy_above_hull_meV_per_atom": 10, "magnetic_order": "none"}, "notes_on_the_results": {"on_the_method": {"known_error": "We have no test on bands as narrow as its electrons' and holes', whose masses depend strongly on the functional and the U, and whose real carriers often hop as small polarons."}}, "run_times": {"this_property": ["r²SCAN+U single point with band energies, 5 runs (20 atoms, 256 k-points): from 8 s (bands at 55 k-points) to 36 s (bands at 320 k-points) on 16 vCPUs (Intel Xeon), summing to 98 s.", "r²SCAN+U single point with band energies (20 atoms, 256 k-points, bands at 2 k-points): 21 s on 4 vCPUs (Intel Xeon).", "BoltzTraP2, band interpolation and Boltzmann transport (20 atoms, 12 bands, 203 irreducible k-points): 6 s on 4 vCPUs (AMD EPYC).", "Together these used 28 vCPU-minutes."]}}